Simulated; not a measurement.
{"formula": "BaGa2TeO6", "space_group": "C2/c", "property": "spin–orbit splittings at the band edges", "method": {"name": "r²SCAN with spin–orbit coupling", "program": "dft", "known_error": "In our tests on 11 semiconductors with no atom heavier than tellurium, r²SCAN's split-off energies were typically 5% under the measured ones (in Carrier and Wei, arXiv:cond-mat/0403409), while its gaps are usually too narrow, and its spin splittings have had only one test against measurement (Sakano et al., arXiv:1205.3005)."}, "notes": ["The bands, and so the gap, were made self-consistent with spin–orbit coupling, with no atom moved.", "The crystal has an inversion, which with time reversal keeps every level twofold, so no band's spins are split.", "Coordinates of k are in the reciprocal axes of the conventional cell.", "The remaining notes are on the crystal's structure and ground state.", "The gap in r²SCAN is typically 20 to 30% too narrow, by our tests."], "values": {"r²SCAN_gap_without_the_coupling_eV": 3.52, "r²SCAN_gap_with_the_coupling_eV": 3.5, "valence_top_at": "near k = (0, 0.67, 0)", "conduction_bottom_at": "near k = (0.53, 0.01, −0.05)", "valence_spin_splitting_meV": 0, "valence_spin_splitting_coefficient_α_eV_Å": 0, "conduction_spin_splitting_meV": 0, "conduction_spin_splitting_coefficient_α_eV_Å": 0}, "structure": {"cell": {"a": 10.801, "b": 10.043, "c": 6.039, "beta": 107.36}, "sites": [["Ba", "4e", 0, 0.1554, 0.25], ["Ga", "8f", 0.2222, 0.0924, 0.816], ["Te", "4e", 0, 0.6346, 0.25], ["O", "8f", 0.1098, 0.3542, 0.0951], ["O", "8f", 0.1155, 0.2403, 0.6821], ["O", "8f", 0.1705, 0.0149, 0.0518]], "relaxed_in": "r²SCAN", "starting_structure": "a calculated one from the Alexandria database"}, "ground_state": {"method": "r²SCAN", "program": "dft", "energy_above_hull_meV_per_atom": 74, "magnetic_order": "none"}, "notes_on_the_results": {"notes": ["Without the coupling, neither edge is a threefold level that lies clear of the other bands, so no split-off energy is given."]}, "run_times": {"this_property": ["r²SCAN+SOC single point with band energies (20 atoms, 36 k-points, with a search for the band edges over many further k-points): 33 s on 16 vCPUs (AMD EPYC)."]}}